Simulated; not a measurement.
{"formula": "CsYCu2P2", "space_group": "P-3m1", "property": "band gap", "method": {"name": "HSE06, without phonons or spin–orbit coupling", "program": "dft", "known_error": "In our tests HSE06 closed several narrow gaps, of up to 0.3 eV, and an optical one of 0.75 eV. A zero can also be false where the real crystal has a lower symmetry."}, "structure": {"cell": {"a": 4.009, "c": 9.428}, "sites": [["Cs", "1a", 0, 0, 0], ["Y", "1b", 0, 0, 0.5], ["Cu", "2d", "1/3", "2/3", 0.3004], ["P", "2d", "1/3", "2/3", 0.6907]], "relaxed_in": "r²SCAN", "starting_structure": "a calculated one from the Alexandria database"}, "values": {"band_gap_eV": 0.0}, "ground_state": {"method": "r²SCAN", "program": "dft", "energy_above_hull_meV_per_atom": 0, "band_gap_eV": 0.0, "magnetic_order": "none"}, "run_times": {"this_property": ["HSE06 single point with band energies (6 atoms, 144 k-points, bands at 1 k-point): 16 s on 16 vCPUs (Intel Xeon)."]}}